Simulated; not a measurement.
{"formula": "Dy2CuB8O16", "space_group": "P2_1/c", "property": "Bader charges", "method": {"name": "r²SCAN+U (U = 3 eV on Cu), with Bader's analysis of the density", "program": "our DFT code", "known_error": "In our tests on ten compounds of lanthanides with 4f in the core, our DFT code's charge on the lanthanide was 0.03 to 0.08 e higher than VASP's, and no other element's differed by more."}, "notes": ["Sites are numbered by element in the order of the structure's list, and are given only where an element's atoms differ by 0.05 e or more.", "A Bader charge is not an oxidation state: in a salt it's usually smaller, and in an alloy it also counts how the atoms share the space.", "Our own script averages the atoms' charges, and gives any maximum of the density on a bond between two like atoms of a non-metal or metalloid to those atoms.", "The remaining notes are on the crystal's structure and ground state.", "Dy is calculated as trivalent, with its 4f electrons held in the core, so their moment and levels are left out. Its PAW file is pslibrary's, regenerated with an added f projector that was set by agreement with VASP.", "In our tests on ten oxides and oxychlorides of divalent Cu, the gap in r²SCAN with a U missed measured ones by 0.4 eV on average, and was from 1.0 too narrow to 0.4 too wide.", "r²SCAN+U can choose the wrong magnetic order, or give one to a crystal that really has none."], "caution": "The crystal's structure or ground state is in some doubt; see the notes after the results.", "values": {"mean_charges_e": {"Dy": 2.32, "Cu": 1.3, "B": 2.44, "O": -1.59}, "charges_of_unlike_sites_e": {"O1": -1.63, "O2": -1.5, "O3": -1.5, "O4": -1.63, "O5": -1.63, "O6": -1.63, "O7": -1.63, "O8": -1.56}, "mean_basin_volumes_Å3": {"Dy": 13.1, "Cu": 9.2, "B": 1.4, "O": 13.6}}, "structure": {"cell": {"a": 10.205, "b": 8.426, "c": 6.146, "beta": 90.28}, "sites": [["Dy", "4e", 0.318, 0.0058, 0.0043], ["Cu", "2a", 0, 0, 0], ["B", "4e", 0.1188, 0.1914, 0.3828], ["B", "4e", 0.1262, 0.6937, 0.1217], ["B", "4e", 0.3061, 0.0032, 0.5051], ["B", "4e", 0.4999, 0.6827, 0.8857], ["O", "4e", 0.004, 0.6252, 0.151], ["O", "4e", 0.1367, 0.1564, 0.9383], ["O", "4e", 0.1419, 0.6541, 0.5654], ["O", "4e", 0.2252, 0.0917, 0.3505], ["O", "4e", 0.2339, 0.5958, 0.1576], ["O", "4e", 0.3793, 0.1102, 0.6524], ["O", "4e", 0.3895, 0.5887, 0.8566], ["O", "4e", 0.4936, 0.6626, 0.4364]], "relaxed_in": "r²SCAN+U (U = 3 eV on Cu)", "starting_structure": "a measured one from the Crystallography Open Database"}, "ground_state": {"method": "r²SCAN+U", "program": "our DFT code", "energy_above_hull_meV_per_atom": 22, "magnetic_order_without_4f_moments": "ferromagnetic", "kind_of_order_is_decided_in_this_method": false}, "notes_on_the_results": {"notes": ["The remaining notes are on the crystal's structure and ground state.", "The magnetic order is undecided, since the lowest states are too close to rank with confidence."]}, "run_times": {"this_property": ["Our DFT code, r²SCAN+U single point with Bader charges (54 atoms, 72 k-points, spin-polarised): 1.9 min on 16 vCPUs (Intel Xeon)."]}}